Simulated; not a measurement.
{"formula": "CaC2O4N4H6", "space_group": "P2_1/c", "property": "band gap", "method": {"name": "HSE06, without phonons or spin–orbit coupling, but for the values that name the coupling", "program": "dft"}, "notes": ["Coordinates of k are in the reciprocal axes of the conventional cell."], "values": {"band_gap_eV": 6.41, "gap_type": "indirect", "valence_top_at": "zone-boundary point k = (0.5, 0, 0)", "conduction_bottom_at": "Γ", "least_direct_gap_eV": 6.47, "least_direct_gap_at": "Γ", "band_gap_with_spin_orbit_eV": 6.41}, "structure": {"cell": {"a": 8.025, "b": 9.604, "c": 9.183, "beta": 114.83}, "sites": [["Ca", "4e", 0.203, 0.0254, 0.1883], ["C", "4e", 0.0743, 0.2451, 0.3895], ["C", "4e", 0.4608, 0.7298, 0.6987], ["O", "4e", 0.0339, 0.1388, 0.9335], ["O", "4e", 0.0621, 0.2202, 0.2504], ["O", "4e", 0.4047, 0.6592, 0.7862], ["O", "4e", 0.4583, 0.1545, 0.2614], ["N", "4e", 0.1284, 0.1404, 0.5014], ["N", "4e", 0.2161, 0.0213, 0.4759], ["N", "4e", 0.3026, 0.5742, 0.4816], ["N", "4e", 0.4392, 0.6772, 0.5523], ["H", "4e", 0.1443, 0.1656, 0.6142], ["H", "4e", 0.1929, 0.6192, 0.3905], ["H", "4e", 0.1532, 0.5645, -0.0054], ["H", "4e", 0.3496, 0.0202, 0.5592], ["H", "4e", 0.3529, 0.4978, 0.4342], ["H", "4e", 0.4532, 0.7458, 0.4725]], "relaxed_in": "r²SCAN+rVV10", "starting_structure": "a measured one from the Crystallography Open Database"}, "ground_state": {"method": "r²SCAN+rVV10", "program": "dft", "energy_above_hull_meV_per_atom": 138, "band_gap_eV": 5.18, "magnetic_order": "none"}, "notes_on_the_results": {"notes": ["Spin–orbit coupling doesn't change the gap in r²SCAN on this structure, and so is taken not to change HSE06's."], "on_the_method": {"known_error": "In our tests on 19 crystals other than halides to which it gave over 6 eV, HSE06 missed the measured gap, mostly an edge of absorption, by 0.65 eV on average, and was usually too narrow."}}, "run_times": {"this_property": ["HSE06 single point with band energies (68 atoms, 8 k-points, bands at 4 k-points): 41 s on 16 vCPUs (AMD EPYC).", "r²SCAN single point, 2 runs (68 atoms): 12 s (20 k-points) and 19 s (72 k-points) on 16 vCPUs (AMD EPYC).", "r²SCAN single point with band energies, 3 runs (68 atoms, 20 k-points): from 12 s (bands at 10 k-points) to 35 s (bands at 69 k-points) on 16 vCPUs, summing to 63 s.", "r²SCAN+SOC single point with band energies (68 atoms, 20 k-points, with a search for the band edges over many further k-points): 42 s on 16 vCPUs (AMD EPYC).", "Together these used 47 vCPU-minutes.", "Of these, the runs added for a study of the band edges with spin–orbit coupling (methods run: r²SCAN, r²SCAN+SOC) used 36 vCPU-minutes.", "A calculation may also rest on runs that weren't added for it."]}}